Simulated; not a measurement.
{"formula": "Nb2O5", "space_group": "P2_12_12_1", "property": "pair of antisites", "of": {"defect": "Nb and O on each other's sites", "charge": 0}, "method": {"name": "r²SCAN supercell, relaxed in a fixed cell", "program": "dft", "known_error": "It wasn't checked against measurement; in our tests larger cells changed it by up to 0.52 eV, and may change it by more where the two atoms aren't neighbours or leave their sites."}, "notes": ["Only the neutral defect was calculated, though in a crystal with a gap a charged one may cost less.", "An element's sites are numbered in the order in which the structure lists them.", "The remaining notes are on the crystal's structure and ground state.", "In a wide-gap oxide of Ti, V, Nb, Ta, Mo or W, the gap in r²SCAN is typically 0 to 15% below the measured edge of absorption, by our tests."], "caution": "The crystal's structure or ground state is in some doubt; see the notes after the results.", "values": {"energy_to_exchange_two_nearby_atoms_eV": null}, "structure": {"cell": {"a": 5.068, "b": 7.406, "c": 10.91}, "sites": [["Nb", "4a", 0.0796, 0.052, 0.2429], ["Nb", "4a", 0.1646, 0.5891, 0.9549], ["O", "4a", 0.0141, -0.0144, 0.4144], ["O", "4a", 0.0583, 0.3087, 0.5464], ["O", "4a", 0.1034, 0.0108, 0.6849], ["O", "4a", 0.1373, 0.6142, 0.3907], ["O", "4a", 0.1161, 0.3027, 0.2927]], "relaxed_in": "r²SCAN", "starting_structure": "a calculated one from the Materials Project"}, "ground_state": {"method": "r²SCAN", "program": "dft", "energy_above_hull_meV_per_atom": 66, "magnetic_order": "none"}, "notes_on_the_results": {"notes": ["Its energy isn't settled. Of the 63 atoms over 5.0 Å away, it moves 1 by more than the 0.5 Å that is allowed. The largest such move is O's 0.64 Å, so the supercell may be too small for it, or the crystal unstable. In a supercell of 112 atoms that repeats every 12.6 Å, the calculation gave 8.54 eV for the exchange of Nb1–O2 (3.50 Å). The cell's net moment changed by 2.00 μB. A lone swap's energy in this crystal may be very different, so nothing here counts as a value. A learned potential (PET-OMat) gave DFT its first guess. Nb2–O2 (1.98 Å), Nb2–O4 (1.94 Å), Nb1–O3 (1.79 Å), Nb2–O2 (1.88 Å), Nb1–O4 (1.88 Å), Nb2–O1 (1.86 Å), Nb1–O5 (2.13 Å), Nb1–O1 (1.96 Å), Nb2–O5 (2.24 Å), Nb1–O5 (1.94 Å), Nb2–O3 (2.12 Å), Nb1–O2 (3.89 Å), Nb1–O1 (4.14 Å), Nb1–O1 (3.67 Å), Nb1–O4 (3.63 Å), Nb1–O3 (3.55 Å) and Nb2–O5 (3.48 Å) don't count, since on relaxing one of the two atoms goes back to its own site, or to another site of its element, or a like atom takes the site that it left. But the exchange of Nb1–O3 (1.79 Å) then leaves another defect, with an atom of Nb 2.3 Å from the nearest Nb site. That takes only about 1.9 eV, on the relaxation's k-points and with no further check, so the crystal may disorder more easily than its swap suggests.", "The remaining notes are on the crystal's structure and ground state.", "The crystal's relaxation moved far from the starting structure.", "The crystal lies 66 meV per atom above another structure of this formula, a measured one (COD 1528678) in space group C2/c."]}, "run_times": {"this_property": ["The learned potential PET-OMat, relaxations of a supercell with an antisite pair, 2 runs (112 atoms, 16 defect positions): 5.3 to 9.3 min each on 16 vCPUs (AMD EPYC).", "r²SCAN relaxation in a fixed cell, 28 runs (112 atoms, 4 k-points): from 27 s (8 steps) to 6.0 min (25 steps) on 16 vCPUs, summing to 91 min.", "r²SCAN single point, 51 runs (112 atoms): from 23 s (4 k-points, spin-polarised) to 4.8 min (16 k-points, spin-polarised) on 16 vCPUs, summing to 75 min.", "r²SCAN single point, 2 runs (28 atoms): 21 s (16 k-points) and 45 s (64 k-points) on 4 vCPUs (Intel Xeon).", "Together these used 48 vCPU-hours.", "Its runs, timed or not, include those on the perfect crystal."]}}